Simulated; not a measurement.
{"material": "LaTe on GaN(0001)", "family": "contacts to nitride semiconductors", "design": {"semiconductor": "GaN", "face": "(0001)", "contact": "LaTe"}, "name": "LaTe on GaN(0001)", "semiconductor": "GaN", "semiconductor_face": "(0001)", "contact": "LaTe", "contact_structure": "relaxed from COD 4344351", "contact_space_group": "Fm-3m", "spin": "none, so any magnetic order is left out", "terminating_element": null, "segregated_element": null, "method": "Periodic cells of alternating semiconductor and contact, each with two interfaces and its own orientation of the contact, which takes the strain. The learned potential PET-MAD chose each cell's endings and arrangement. Our DFT code then relaxed all but the semiconductor's middle in r²SCAN (PAW, 480 eV). A barrier joins r²SCAN's Fermi level to the bulk's HSE06 band edges through the electrostatic potential in that middle, with spin–orbit coupling in the valence edge. It is the named face's, and the interface energy is the mean of that face's and the opposite one's. The interface energy is against the bulk semiconductor and the strained contact, whose strain energy is the learned potential's, at the chemical potentials given, which are in the middle of any range that is left free, and against the pure element for any added atoms. That with no reservoir has each cell at the potentials that favour it least, of those that the two crystals allow. A relaxation has settled once its forces are under 0.12 eV/Å and the next step promises under 0.03 eV, or once they are under 0.35 eV/Å and two steps have gained under 0.03 eV.", "check_against_measurements": {"summary": "This method failed its comparison with measurements on such contacts. Against published electron barriers of 13 contacts on GaN and AlN, it was 1.16 eV off (root mean square), though studies of n-type and p-type layers differ by more than that among themselves. Within one study, the difference between two contacts was 1.00 eV off, which is worse than the 0.42 eV of predicting none. AlGaN₂, BN, most compounds and interface energies are unchecked. That comparison came before the search was made to favour stoichiometric faces, and a rerun of most of its cases was still worse than predicting none. The calculated gaps of GaN and AlN are 3.15 and 5.61 eV, against a measured 3.43 (Liu et al., MRS Proceedings) and 6.02 (Physical Review B 82, 075208, 2010). So these values are this method's, and aren't known to be a real contact's.", "properties": {}}, "notes": ["with one cell, the barrier is that of the arrangement found, and another search could give a different one", "on this polar face the barrier is rough, as the potential's slope in the semiconductor's middle is followed in a straight line to the face", "every interface is clean and at 0 K; the search lets the outer 3 to 4 Å of each crystal mix, which for a reactive metal can take up most or all of the contact, as that may be only 11 Å thick", "the search is short and can miss the lowest arrangement, and the barriers have no image lowering or band bending", "the k-mesh is shifted to leave out the zone's centre, so states at a band's very edge aren't sampled; a negative barrier means that the Fermi level lies in the band, and its size is rough", "VASP supplied the band edges' small steps from the k-mesh to the true extrema, and the spin–orbit shift", "in choosing the cells, any more or less N than a stoichiometric face has was priced at whichever end of the semiconductor's range of chemical potentials favours it least", "the search could add or remove outer atoms, so the element that meets the contact needn't be the one that usually ends this face"], "caution": "Some of these results are doubtful; see the notes after them.", "electron_barrier_eV": 0.45, "hole_barrier_eV": 2.7, "hse06_band_gap_eV": 3.15, "interface_energy_J_per_m2": 1.46, "interface_energy_with_no_reservoir_J_per_m2": 2.34, "values_are": "means over the cells", "cells_without_a_result": 0, "barrier_standard_error_eV": 0.27, "barrier_standard_error_is": "from the 0.27 eV by which such a contact's cells usually scatter", "chemical_potentials_against_the_elements_eV": {"Ga": -0.65, "N": -0.65, "La": -1.84, "Te": -1.84}, "cells": [{"contact_face": "(111)", "contact_strains_percent": [6.0, 6.0], "area_angstrom2": 61.6, "formula": "Ga61La15N63Te12", "electron_barrier_eV": 0.45, "hole_barrier_eV": 2.7, "interface_energy_J_per_m2": 1.46, "rough_electron_barrier_at_the_opposite_face_eV": 0.76, "depth_of_the_deepest_atom_whose_bonding_differs_from_the_bulks_angstrom": 5.5, "k_mesh": [4, 4, 1], "largest_force_eV_per_angstrom": 0.217, "relaxation_settled": false, "thickest_mixed_layer_angstrom": 0.0, "contact_atoms": 27, "contact_atoms_over_3.6_angstrom_from_the_semiconductors": 21, "structure_from_the_learned_potential": {"lattice_angstrom": [[-1.594, 8.284, 0.0], [-6.377, -5.523, 0.0], [2.651, 4.615, 39.734]], "species": ["Te", "Te", "Te", "La", "La", "La", "N", "N", "N", "N", "N", "N", "N", "Ga", "Ga", "Ga", "Ga", "Ga", "Ga", "Ga", "N", "N", "N", "N", "N", "N", "N", "Ga", "Ga", "Ga", "Ga", "Ga", "Ga", "Ga", "N", "N", "N", "N", "N", "N", "N", "Ga", "Ga", "Ga", "Ga", "Ga", "Ga", "Ga", "N", "N", "N", "N", "N", "N", "N", "Ga", "Ga", "Ga", "Ga", "Ga", "Ga", "Ga", "N", "N", "N", "N", "N", "N", "N", "Ga", "Ga", "Ga", "Ga", "Ga", "Ga", "Ga", "N", "N", "N", "N", "N", "N", "N", "Ga", "Ga", "Ga", "Ga", "Ga", "Ga", "Ga", "N", "N", "N", "N", "N", "N", "N", "Ga", "Ga", "Ga", "Ga", "Ga", "Ga", "Ga", "Ga", "Ga", "Ga", "N", "N", "N", "N", "N", "N", "N", "Ga", "Ga", "Ga", "Ga", "Ga", "Ga", "Ga", "Ga", "Ga", "N", "N", "N", "N", "N", "N", "N", "La", "La", "La", "Te", "Te", "Te", "La", "La", "La", "Te", "Te", "Te", "La", "La", "La", "Te", "Te", "Te", "La", "La", "La"], "cartesian_positions_angstrom": [[-6.644, 2.677, -14.6], [-2.124, 3.538, -14.524], [-3.612, -1.255, -14.449], [-6.074, -3.075, -12.602], [-4.071, 1.434, -12.576], [-1.898, 6.363, -12.463], [-6.413, 0.029, -10.96], [-1.617, 8.277, -10.827], [-1.511, 2.698, -10.76], [-4.711, 2.737, -10.741], [-3.233, 0.089, -10.746], [-3.166, 5.558, -10.724], [-4.832, -2.792, -10.709], [-4.764, 4.605, -10.147], [-4.812, -0.904, -10.131], [-6.358, 1.871, -10.096], [-1.569, 4.535, -10.063], [-1.678, -0.854, -10.021], [-6.388, -3.776, -9.877], [-3.098, 1.887, -9.909], [-4.791, -0.91, -8.166], [-4.78, 4.603, -8.164], [-6.38, 1.839, -8.153], [-1.576, 4.592, -8.132], [-1.606, -0.906, -8.101], [-6.372, -3.703, -8.006], [-3.17, 1.858, -8.027], [-3.192, 5.514, -7.493], [-4.751, -2.746, -7.472], [-6.367, 0.004, -7.477], [-4.799, 2.785, -7.466], [-3.208, -0.004, -7.443], [-1.592, 8.248, -7.423], [-1.579, 2.78, -7.396], [-4.773, -2.755, -5.523], [-6.375, 0.002, -5.531], [-3.194, -0.003, -5.507], [-4.789, 2.766, -5.521], [0.002, -0.012, -5.495], [-1.589, 2.769, -5.477], [-3.186, 5.52, -5.538], [-6.364, -3.682, -4.864], [-1.593, 4.615, -4.863], [-4.786, -0.921, -4.864], [-6.37, 1.837, -4.861], [-1.598, -0.927, -4.865], [-3.193, 1.843, -4.865], [-4.778, 4.606, -4.869], [-6.377, -3.682, -2.917], [-1.594, 4.602, -2.917], [-4.783, -0.92, -2.917], [-6.377, 1.841, -2.917], [-1.594, -0.92, -2.917], [-3.188, 1.841, -2.917], [-4.783, 4.602, -2.917], [-4.783, -2.761, -2.277], [-6.377, 0.0, -2.277], [-3.188, 0.0, -2.277], [-4.783, 2.761, -2.277], [0.0, 0.0, -2.277], [-1.594, 2.761, -2.277], [-3.188, 5.522, -2.277], [-4.783, -2.761, -0.32], [-6.377, 0.0, -0.32], [-3.188, 0.0, -0.32], [-4.783, 2.761, -0.32], [0.0, 0.0, -0.32], [-1.594, 2.761, -0.32], [-3.188, 5.522, -0.32], [-6.377, -3.682, 0.32], [-1.594, 4.602, 0.32], [-4.783, -0.92, 0.32], [-6.377, 1.841, 0.32], [-1.594, -0.92, 0.32], [-3.188, 1.841, 0.32], [-4.783, 4.602, 0.32], [-6.377, -3.682, 2.277], [-1.594, 4.602, 2.277], [-4.783, -0.92, 2.277], [-6.377, 1.841, 2.277], [-1.594, -0.92, 2.277], [-3.188, 1.841, 2.277], [-4.783, 4.602, 2.277], [-4.783, -2.761, 2.917], [-6.377, 0.0, 2.917], [-3.188, 0.0, 2.917], [-4.783, 2.761, 2.917], [0.0, 0.0, 2.917], [-1.594, 2.761, 2.917], [-3.188, 5.522, 2.917], [-4.757, -2.791, 4.94], [-6.342, -0.035, 4.844], [-3.198, 0.043, 4.952], [-4.78, 2.714, 4.948], [-0.029, 0.04, 4.852], [-1.597, 2.79, 4.946], [-3.256, 5.529, 4.84], [-6.376, -3.644, 5.568], [-1.602, 4.674, 5.558], [-4.76, -0.946, 5.532], [-6.424, 1.786, 5.562], [-1.608, -0.913, 5.184], [-3.162, 1.88, 5.658], [-4.782, 4.53, 5.59], [-7.519, 2.487, 7.698], [-2.698, 5.326, 7.688], [-6.244, 0.037, 7.924], [-2.983, 1.798, 7.712], [-4.54, 4.511, 7.632], [-4.612, -0.964, 7.564], [-6.175, -3.809, 7.595], [-1.273, -1.064, 8.278], [-1.26, 4.5, 8.736], [-6.064, 1.757, 8.768], [-1.345, 2.566, 8.451], [-4.561, -2.846, 8.203], [-3.006, -0.069, 8.295], [-4.416, 2.796, 8.634], [-6.062, 1.765, 10.628], [-1.303, -1.148, 10.268], [-1.326, 4.437, 10.619], [-4.701, -1.027, 10.687], [-6.148, -3.892, 10.73], [-1.382, 2.487, 10.544], [-4.667, -2.85, 10.236], [-3.042, -0.247, 10.328], [-4.406, 2.76, 10.735], [-6.12, -0.069, 11.386], [-1.394, 8.128, 11.225], [-2.753, 5.516, 11.323], [-2.89, 1.452, 11.98], [-4.761, 4.67, 12.0], [-1.322, 6.408, 13.032], [-2.565, -1.08, 14.579], [-1.057, 3.497, 14.664], [-5.523, 2.676, 14.671], [-1.509, 6.216, 16.774], [-3.021, 1.662, 16.541], [-4.705, -2.876, 16.419], [-5.136, -0.202, 18.191], [-0.372, 0.814, 18.173], [-3.709, 4.384, 18.197], [-2.457, -1.096, 19.946], [-5.78, 2.53, 19.986], [-0.972, 3.555, 19.988], [-1.489, 6.263, 21.774], [-3.114, 1.632, 21.718], [-4.605, -2.91, 21.686], [-5.253, -0.224, 23.368], [-0.392, 0.835, 23.293], [-3.578, 4.379, 23.353]]}, "structure_relaxed_in_r2scan": {"lattice_angstrom": [[-1.594, 8.284, 0.0], [-6.377, -5.523, 0.0], [2.748, 4.565, 39.764]], "species": ["Te", "Te", "Te", "La", "La", "La", "N", "N", "N", "N", "N", "N", "N", "Ga", "Ga", "Ga", "Ga", "Ga", "Ga", "Ga", "N", "N", "N", "N", "N", "N", "N", "Ga", "Ga", "Ga", "Ga", "Ga", "Ga", "Ga", "N", "N", "N", "N", "N", "N", "N", "Ga", "Ga", "Ga", "Ga", "Ga", "Ga", "Ga", "N", "N", "N", "N", "N", "N", "N", "Ga", "Ga", "Ga", "Ga", "Ga", "Ga", "Ga", "N", "N", "N", "N", "N", "N", "N", "Ga", "Ga", "Ga", "Ga", "Ga", "Ga", "Ga", "N", "N", "N", "N", "N", "N", "N", "Ga", "Ga", "Ga", "Ga", "Ga", "Ga", "Ga", "N", "N", "N", "N", "N", "N", "N", "Ga", "Ga", "Ga", "Ga", "Ga", "Ga", "Ga", "Ga", "Ga", "Ga", "N", "N", "N", "N", "N", "N", "N", "Ga", "Ga", "Ga", "Ga", "Ga", "Ga", "Ga", "Ga", "Ga", "N", "N", "N", "N", "N", "N", "N", "La", "La", "La", "Te", "Te", "Te", "La", "La", "La", "Te", "Te", "Te", "La", "La", "La", "Te", "Te", "Te", "La", "La", "La"], "cartesian_positions_angstrom": [[-6.49, 2.552, -14.578], [-1.973, 3.514, -14.517], [-3.516, -1.329, -14.388], [-5.968, -3.193, -12.666], [-3.936, 1.44, -12.611], [-1.961, 6.361, -12.526], [-6.423, 0.026, -10.884], [-1.61, 8.28, -10.799], [-1.533, 2.698, -10.717], [-4.71, 2.73, -10.721], [-3.227, 0.082, -10.703], [-3.163, 5.558, -10.702], [-4.838, -2.799, -10.678], [-4.767, 4.598, -10.168], [-4.82, -0.904, -10.15], [-6.359, 1.858, -10.118], [-1.566, 4.536, -10.077], [-1.665, -0.856, -10.034], [-6.408, -3.762, -9.897], [-3.112, 1.886, -9.901], [-4.794, -0.914, -8.146], [-4.784, 4.603, -8.148], [-6.383, 1.841, -8.133], [-1.582, 4.593, -8.112], [-1.604, -0.907, -8.09], [-6.378, -3.702, -8.004], [-3.178, 1.853, -8.003], [-3.194, 5.513, -7.502], [-4.758, -2.748, -7.483], [-6.371, 0.004, -7.485], [-4.804, 2.783, -7.471], [-3.211, -0.011, -7.452], [-1.591, 8.25, -7.432], [-1.583, 2.78, -7.404], [-4.776, -2.757, -5.517], [-6.376, 0.002, -5.52], [-3.195, -0.004, -5.5], [-4.79, 2.766, -5.511], [-0.0, -0.01, -5.488], [-1.59, 2.768, -5.471], [-3.188, 5.52, -5.53], [-6.366, -3.683, -4.871], [-1.595, 4.614, -4.87], [-4.788, -0.923, -4.871], [-6.373, 1.837, -4.868], [-1.6, -0.928, -4.872], [-3.196, 1.842, -4.872], [-4.78, 4.605, -4.876], [-6.377, -3.682, -2.917], [-1.594, 4.602, -2.917], [-4.783, -0.92, -2.917], [-6.377, 1.841, -2.917], [-1.594, -0.92, -2.917], [-3.188, 1.841, -2.917], [-4.783, 4.602, -2.917], [-4.783, -2.761, -2.277], [-6.377, 0.0, -2.277], [-3.188, 0.0, -2.277], [-4.783, 2.761, -2.277], [0.0, 0.0, -2.277], [-1.594, 2.761, -2.277], [-3.188, 5.522, -2.277], [-4.783, -2.761, -0.32], [-6.377, 0.0, -0.32], [-3.188, 0.0, -0.32], [-4.783, 2.761, -0.32], [0.0, 0.0, -0.32], [-1.594, 2.761, -0.32], [-3.188, 5.522, -0.32], [-6.377, -3.682, 0.32], [-1.594, 4.602, 0.32], [-4.783, -0.92, 0.32], [-6.377, 1.841, 0.32], [-1.594, -0.92, 0.32], [-3.188, 1.841, 0.32], [-4.783, 4.602, 0.32], [-6.377, -3.682, 2.277], [-1.594, 4.602, 2.277], [-4.783, -0.92, 2.277], [-6.377, 1.841, 2.277], [-1.594, -0.92, 2.277], [-3.188, 1.841, 2.277], [-4.783, 4.602, 2.277], [-4.783, -2.761, 2.917], [-6.377, 0.0, 2.917], [-3.188, 0.0, 2.917], [-4.783, 2.761, 2.917], [0.0, 0.0, 2.917], [-1.594, 2.761, 2.917], [-3.188, 5.522, 2.917], [-4.757, -2.796, 4.923], [-6.338, -0.028, 4.871], [-3.195, 0.03, 4.936], [-4.752, 2.718, 4.912], [-0.049, 0.057, 4.813], [-1.586, 2.779, 4.914], [-3.265, 5.532, 4.814], [-6.367, -3.655, 5.58], [-1.612, 4.658, 5.562], [-4.755, -0.96, 5.557], [-6.416, 1.827, 5.554], [-1.597, -0.922, 5.206], [-3.143, 1.868, 5.656], [-4.77, 4.524, 5.595], [-7.458, 2.443, 7.647], [-2.663, 5.268, 7.658], [-6.055, -0.154, 8.245], [-2.938, 1.731, 7.67], [-4.503, 4.446, 7.597], [-4.543, -1.046, 7.55], [-6.118, -3.834, 7.575], [-1.203, -1.123, 8.223], [-1.236, 4.424, 8.691], [-6.014, 1.663, 8.692], [-1.304, 2.48, 8.451], [-4.488, -2.91, 8.283], [-2.957, -0.134, 8.326], [-4.365, 2.731, 8.618], [-5.998, 1.697, 10.58], [-1.26, -1.22, 10.269], [-1.257, 4.343, 10.598], [-4.467, -1.224, 11.277], [-6.057, -3.969, 10.685], [-1.312, 2.395, 10.495], [-4.576, -2.942, 10.224], [-2.97, -0.31, 10.247], [-4.34, 2.682, 10.64], [-6.08, -0.138, 11.24], [-1.329, 8.047, 11.185], [-2.677, 5.436, 11.319], [-2.862, 1.316, 11.898], [-4.678, 4.576, 12.058], [-1.173, 6.288, 12.971], [-2.229, -1.232, 14.839], [-0.788, 3.399, 14.754], [-5.344, 2.478, 14.786], [-1.178, 6.082, 16.798], [-2.739, 1.515, 16.595], [-4.424, -3.018, 16.528], [-4.872, -0.324, 18.333], [-0.114, 0.663, 18.306], [-3.398, 4.262, 18.303], [-2.223, -1.23, 20.07], [-5.489, 2.433, 20.075], [-0.693, 3.416, 20.081], [-1.208, 6.142, 21.819], [-2.864, 1.514, 21.766], [-4.392, -3.029, 21.767], [-5.016, -0.321, 23.524], [-0.187, 0.696, 23.384], [-3.34, 4.268, 23.415]]}}], "notes_on_the_results": {"notes": ["the relaxation of cell 1 stopped before it had settled, so those values aren't a fully relaxed interface's", "the search could add or remove atoms at the chemical potentials given, as if from a reservoir, and the interface energy includes what that gained; had the two crystals been their only source, with pure elements left over, the same cells would give 2.34 J/m², or less if those elements reacted in turn"]}, "run_times": ["structure search with the learned potential PET-MAD (151 atoms): 673 s on 16 vCPUs (AMD EPYC).", "r²SCAN relaxation in our DFT code (151 atoms): 628 s on 16 vCPUs (AMD EPYC).", "r²SCAN single point in our DFT code (151 atoms): 671 s on 16 vCPUs (AMD EPYC)."]}